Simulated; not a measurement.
{"formula": "Y2Pt4SnGe3", "space_group": "P-4m2", "property": "Mössbauer parameters", "of": {"nucleus": "119Sn"}, "method": {"name": "r²SCAN", "program": "dft", "known_error": "In our tests its isomer shifts missed 27 measured ones by 0.12 mm/s on average, and its splittings were typically a quarter off, and too large for tin(II)."}, "notes": ["The parameters are for atoms at rest. Velocities are for the γ ray of 23.87 keV. The splitting has the sign of eQVzz, for the excited level's tabulated quadrupole moment Q of −132 mb (Stone, IAEA, INDC(NDS)-0833, 2021).", "The isomer shift is against CaSnO₃ or SnO₂, from the density at the nucleus by a straight line that is fitted to the measured shifts of 27 sites. How well it ranks similar crystals hasn't been tested.", "Spin–orbit coupling is left out, which can move the gradients at and beside Pt and Sn. In our tests it moved some heavy elements' by next to nothing, and Bi's in Bi₂Se₃ by over half."], "values": {"sites": {"Sn": {"isomer_shift_mm_per_s": 1.64, "quadrupole_splitting_mm_per_s": 0.91, "Vzz_1e21_V_per_m2": -11.0, "asymmetry": 0, "Vzz_axis": "along c"}}}, "structure": {"cell": {"a": 4.158, "c": 11.029}, "sites": [["Y", "2g", 0, 0.5, 0.232], ["Pt", "1a", 0, 0, 0], ["Pt", "1b", 0.5, 0.5, 0], ["Pt", "2g", 0, 0.5, 0.6507], ["Sn", "1c", 0.5, 0.5, 0.5], ["Ge", "1d", 0, 0, 0.5], ["Ge", "2g", 0, 0.5, 0.8684]], "relaxed_in": "r²SCAN", "starting_structure": "a calculated one from the Alexandria database"}, "ground_state": {"method": "r²SCAN", "program": "dft", "energy_above_hull_meV_per_atom": 64, "magnetic_order": "none"}, "notes_on_the_results": {"notes": ["By Löwdin's projections, Sn's valence shell holds 1.35 s and 2.75 p electrons, of which the p orbital along the axis of Vzz holds 1.07 electrons, and the two across it 0.84 each on average. These counts move charge from anions to cations, so they compare only between sites with like neighbours, and to about 0.03 electron. In our tests such counts followed large changes of a gradient, but not always those of about 10%. In a few test crystals an s electron was worth about +3.6 mm/s of shift, and a p electron −0.4."]}, "run_times": {"this_property": ["r²SCAN single point with electric field gradients (10 atoms, 1,960 k-points): 23 s on 16 vCPUs (Intel Xeon).", "r²SCAN single point with electric field gradients (10 atoms, 968 k-points): 42 s on 4 vCPUs (Intel Xeon).", "r²SCAN single point (10 atoms, 432 k-points): 42 s on 4 vCPUs (Intel Xeon).", "Together these used 12 vCPU-minutes."]}}